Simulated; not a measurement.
{"formula": "Ca2In2S5", "space_group": "P-3m1", "property": "lattice thermal conductivity", "of": {"temperature_K": 600}, "method": {"name": "the phonons' Boltzmann equation with three-phonon, four-phonon and isotope scattering, and wave-like tunnelling between branches, on forces from r²SCAN+rVV10", "program": "The DFT code, phono3py 4.13 and FourPhonon 1.3, with our own scripts for the force constants", "known_error": "In our test of r²SCAN+rVV10 near 300 K on 14 crystals of layers or chains, and none of molecules, it was typically a factor of 1.4 from the measured value, and mostly too high."}, "notes": ["The crystal is taken as perfectly ordered, and any mixing of its elements on one kind of site, as in a solid solution, would usually lower the conductivity, and greatly if their masses differ widely.", "The conductivity is a mean over directions, for the perfect lattice as it is at 0 K, whether or not that survives to this temperature.", "The force constants were fitted to the forces in 100 randomly displaced supercells, with Born charges found by perturbation theory with r²SCAN.", "Across weak bonds the value is the least sure: in three layered crystals, other random supercells moved it by 11 to 24%, and the ratio of the best direction to the worst by up to 37%.", "The strongest bonds set the cubic forces' share, which says little of a loosely held atom.", "The carriers' medians are weighted by the heat that each mode carries, and that of the free path needn't be the product of the other two. These medians follow whichever modes still carry the heat, so more scattering can raise them.", "The carriers' speed along a direction is only its part that way, and the figures that name no direction are of the mean.", "Branches are counted from the lowest at each wavevector.", "The phonons' mesh has 1,445 wavevectors, and a listed mode's share of the heat is that of all its equivalent wavevectors together. The modes nearest Γ also stand for the longer waves that the mesh misses, so their shares, and those of the lowest frequencies, depend on the mesh. The four-phonon rates are sampled at random, so the lifetime and share of a mode that is scattered mostly that way can be far off.", "Tunnelling between branches is in the conductivity, and is left out of the shares of the heat and of the medians.", "An element's sites are numbered in the order in which the structure lists them.", "Wavevectors q are in the reciprocal axes of the conventional cell.", "The remaining notes are on the crystal's structure and ground state.", "The gap in r²SCAN+rVV10 is typically 20 to 30% too narrow, by our tests."], "values": {"conductivity_W_per_m_K": 3.4, "conductivity_by_axis_W_per_m_K": {"a": 4.7, "b": 4.7, "c": 0.99}, "isotopically_pure_conductivity_W_per_m_K": 3.5, "conductivity_in_100_nm_grains_W_per_m_K": 2.7, "conductivity_by_axis_within_one_100_nm_grain_W_per_m_K": {"a": 3.8, "b": 3.8, "c": 0.65}, "frequency_below_which_heat_is_carried_in_100_nm_grains_cm-1": {"50%": 69, "90%": 128}, "percent_of_heat_by_the_lowest_three_branches_in_100_nm_grains": 37, "lattice_thermal_diffusivity_mm2_per_s": 2.1, "isochoric_heat_capacity_MJ_per_m3_K": 1.62, "heat_carriers": {"median_free_path_nm": 17, "median_speed_km_per_s": 2.2, "median_lifetime_ps": 7.7, "percent_of_heat_capacity_that_carries_half_the_heat": 3.1}, "heat_carriers_along_the_best_direction": {"median_speed_km_per_s": 1.8, "median_lifetime_ps": 7.5, "percent_of_heat_capacity_that_carries_half_the_heat": 2.4}, "heat_carriers_along_the_worst_direction": {"median_speed_km_per_s": 1.3, "median_lifetime_ps": 30, "percent_of_heat_capacity_that_carries_half_the_heat": 0.09}, "frequency_below_which_heat_is_carried_cm-1": {"50%": 64, "90%": 122}, "percent_of_heat_by_frequency_cm-1": {"0 to 20": 10, "20 to 40": 18, "40 to 60": 19, "60 to 80": 20, "80 to 100": 16, "100 to 120": 6, "120 to 140": 3, "140 to 160": 1, "160 to 180": 0, "180 to 200": 1, "over 200": 4}, "percent_of_heat_by_branch": {"1": 13, "2": 15, "3": 16, "4": 8, "5": 9, "6": 13, "7 to 27": 27}, "modes_that_carry_the_most_heat": [{"branch": 3, "at": "q = (1/17, 0, 0)", "equivalent_wavevectors": 6, "frequency_cm-1": 27, "speed_km_per_s": 4.7, "lifetime_ps": 27, "percent_of_heat": 3.1}, {"branch": 3, "at": "q = (1/17, 0, 1/5)", "equivalent_wavevectors": 6, "frequency_cm-1": 31, "speed_km_per_s": 4.3, "lifetime_ps": 25, "percent_of_heat": 1.9}, {"branch": 2, "at": "q = (0, 1/17, 1/5)", "equivalent_wavevectors": 6, "frequency_cm-1": 18, "speed_km_per_s": 2.5, "lifetime_ps": 68, "percent_of_heat": 1.7}, {"branch": 2, "at": "q = (1/17, 0, 0)", "equivalent_wavevectors": 6, "frequency_cm-1": 14, "speed_km_per_s": 2.5, "lifetime_ps": 49, "percent_of_heat": 1.5}, {"branch": 1, "at": "q = (0, 1/17, 1/5)", "equivalent_wavevectors": 6, "frequency_cm-1": 16, "speed_km_per_s": 2.4, "lifetime_ps": 66, "percent_of_heat": 1.5}, {"branch": 1, "at": "q = (1/17, 0, 0)", "equivalent_wavevectors": 6, "frequency_cm-1": 10, "speed_km_per_s": 2.2, "lifetime_ps": 47, "percent_of_heat": 1.1}, {"branch": 3, "at": "q = (0, 0, 1/5)", "equivalent_wavevectors": 2, "frequency_cm-1": 17, "speed_km_per_s": 3.8, "lifetime_ps": 60, "percent_of_heat": 1.1}, {"branch": 2, "at": "q = (1/17, 0, 1/5)", "equivalent_wavevectors": 6, "frequency_cm-1": 16, "speed_km_per_s": 2.5, "lifetime_ps": 39, "percent_of_heat": 1.0}], "heat_capacity_weighted_anharmonic_linewidth_percent_of_frequency": 2.8, "cubic_forces_at_classical_thermal_displacements_percent_of_harmonic": 29, "four_phonon_percent_of_heat_carrying_phonons_scattering": 20, "tunnelling_percent_of_conductivity": 6}, "structure": {"cell": {"a": 4.014, "c": 16.074}, "sites": [["Ca", "2d", "1/3", "2/3", 0.1024], ["In", "2d", "1/3", "2/3", 0.6567], ["S", "1a", 0, 0, 0], ["S", "2d", "1/3", "2/3", 0.4081], ["S", "2d", "1/3", "2/3", 0.8041]], "relaxed_in": "r²SCAN+rVV10", "starting_structure": "a calculated one, made by putting other elements into a structure from the Materials Project or the Crystallography Open Database and relaxing it with the learned potential PET-OMat"}, "ground_state": {"method": "r²SCAN+rVV10", "program": "dft", "energy_above_hull_meV_per_atom": 40, "magnetic_order": "none"}, "notes_on_the_results": {"notes": ["The conductivity would be 30% higher without four-phonon scattering, and 8% lower in the relaxation-time approximation.", "Our own correction for the longest sound waves, which phono3py's mesh samples poorly, gives 6% of the conductivity.", "The grains' walls are taken to scatter every phonon. The conductivity in grains includes 0.21 W/(m K) of tunnelling, which was calculated again with the walls' scattering added to the modes' widths. The values by axis within one grain include tunnelling.", "Tunnelling isn't calculated again for the mean values without four-phonon scattering and with one isotope of each element, but is held at 0.21 W/(m K).", "By the fitted force constants, the lowest optical mode at Γ is 31 cm⁻¹, moving the atoms mostly perpendicular to c, with 81% of its kinetic energy on In and 19% on S (19% on S2); and the lowest mode of the waves that double the cell, at A, is 19 cm⁻¹, moving the atoms mostly perpendicular to c, with 44% of its kinetic energy on S (25% on S3 and 12% on S1), 32% on Ca and 23% on In. Under 40 cm⁻¹ the fit can be off by tens of cm⁻¹, and can hide a weak instability. A mode can be low because its atoms are heavy, so these shares needn't show which atom is held most loosely.", "A separate calculation of its harmonic spectrum, by frozen waves, found no imaginary mode at its own wavevectors."]}, "run_times": {"this_property": ["Drawing of randomly displaced supercells: 1 s on 4 vCPUs (Intel Xeon).", "r²SCAN+rVV10 single point, 84 runs: from 4 s (45 atoms, 4 k-points) to 23 s (45 atoms, 24 k-points) on 16 vCPUs, summing to 12 min.", "r²SCAN+rVV10 single point, 20 runs: from 12 s (27 atoms, 8 k-points) to 19 s (27 atoms, 9 k-points) on 4 vCPUs (AMD EPYC), summing to 5.5 min.", "r²SCAN DFPT permittivity and Born charges with their ground state (9 atoms, 144 k-points, further k-points of its own for the field's response): 96 s on 4 vCPUs (Intel Xeon Platinum 8259CL).", "phono3py and FourPhonon, phonon Boltzmann transport with three-phonon scattering and randomly sampled four-phonon processes, after a fit of force constants to given forces (9 atoms, 1,445 three-phonon q-points): 7.1 min on 16 vCPUs (AMD EPYC).", "Together these used 5.6 vCPU-hours."]}}